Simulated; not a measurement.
{"material": "amorphous Ta₀.₇Si₀.₃O₂.₃₅ on GaN", "family": "amorphous insulators on GaN and silicon carbide", "design": {"channel": "GaN", "host": "Ta", "guest": "Si", "share": 0.3, "nitrogen": 0}, "what": "one periodic stack of amorphous Ta₀.₇Si₀.₃O₂.₃₅ and GaN(0001), with two interfaces", "formula": "Ga120Ta22H18N120O84Si10", "method": "Quenched from the melt with the learned potential PET-MAD, and partly relaxed in r²SCAN with the channel's inner planes held. The barriers use this stack's line-up, HSE06 edges for the channel, and dielectric-dependent PBE0 edges for the vibrating glass. The channel is two mirrored halves, whose backs are capped with hydrogen and face each other across a gap.", "check_against_measurements": {"summary": "Barriers for holes were compared with 18 photoemission values from three groups, mostly of simple oxides on GaN. A change of insulator within one group's values was 0.63 eV off, against 1.03 eV for predicting no change, but among the metal oxides alone it was hardly better than predicting no change. Barriers for electrons failed the same check (1.6 eV off, no better than no change), and oxynitrides, the interface's own dipole and the other properties are unchecked.", "properties": {"barrier for holes": {"bar": "missed, with an error in a change of 0.63 eV, where 0.5 was allowed and predicting no change gives 1.03", "least_change_taken_as_resolved": "0.65 eV"}}, "failed": {"barrier for electrons": "an error in a change of 1.63 eV, against a bar of 0.50 and 1.60 for predicting no change"}}, "known_limit": "Against 12 measured cases on GaN and SiC, ten of this method's conduction edges were within about 0.8 eV, as often high as low. MgO's was about 3 eV too low, and that of an oxide of Al and Ti 1.5 eV too high. So a change in the barrier for electrons between insulators was no better than predicting none.", "caveats": ["By our own rule, a cell is partly crystallised if its cations' strongest Bragg peak is over half a perfect crystal's. Glassy ones have 0.15 to 0.4 of it, and some lie between.", "The hybrid's gaps of these glasses can miss those of real films by about 2 eV either way. Silica's is 9.9 eV against a measured 8.9 (Afanas'ev and Stesmans, 2000), and MgO's barriers on GaN are 2.3 eV for holes and 0.1 for electrons, against a measured 1.2 and 2.8 (Supardan and colleagues, 2019)."], "against_photoemission": "This very pair wasn't compared. In the check's Ta₂O₅ on GaN, the insulator's conduction edge over the channel's valence edge is 0.78 eV above one group's measured value, and the barrier for holes is 0.44 eV above one group's measured value. This design may miss by another amount.", "quench_ps": 13.8, "partly_crystallised": false, "strongest_bragg_peak_of_the_cations": 0.267, "barriers_ev": {"electrons": 1.629, "holes": 1.402}, "r2scan_gap_at_one_k_point_ev": 2.428, "largest_force_left_ev_angstrom": 0.515, "structure_from_learned_potential": {"lattice_angstrom": [[9.567, 5.524, 0.0], [-9.567, 5.524, 0.0], [0.0, 0.0, 46.488]], "sites_fractional": [["Ga", 0.9987, 0.504, 0.6002], ["Ga", 0.1678, 0.8369, 0.6047], ["Ga", 0.9968, 0.0047, 0.602], ["Ga", 0.1695, 0.3397, 0.6032], ["Ga", 0.3308, 0.6699, 0.602], ["Ga", 0.3257, 0.164, 0.6041], ["Ga", 0.4983, 0.5065, 0.604], ["Ga", 0.6702, 0.8387, 0.604], ["Ga", 0.5007, 0.0033, 0.6016], ["Ga", 0.6678, 0.3401, 0.6073], ["Ga", 0.837, 0.674, 0.6032], ["Ga", 0.8326, 0.1723, 0.6016], ["N", 0.1665, 0.6729, 0.5883], ["N", 0.3318, 0.0031, 0.5894], ["N", 0.1644, 0.1707, 0.5894], ["N", 0.3322, 0.5034, 0.5887], ["N", 0.5018, 0.8351, 0.5899], ["N", 0.4962, 0.3346, 0.5927], ["N", 0.6677, 0.6703, 0.5903], ["N", 0.8332, 0.0044, 0.5881], ["N", 0.6656, 0.1748, 0.5899], ["N", 0.829, 0.5035, 0.5897], ["N", 0.0047, 0.8421, 0.5896], ["N", 0.0025, 0.3372, 0.5893], ["Ga", 0.1672, 0.6683, 0.5471], ["Ga", 0.3322, 0.0, 0.5477], ["Ga", 0.1665, 0.1672, 0.5475], ["Ga", 0.3331, 0.5001, 0.5474], ["Ga", 0.5007, 0.8333, 0.5477], ["Ga", 0.4999, 0.3333, 0.5491], ["Ga", 0.6668, 0.6673, 0.5481], ["Ga", 0.8333, 0.0001, 0.547], ["Ga", 0.6665, 0.1686, 0.5479], ["Ga", 0.8315, 0.5, 0.5478], ["Ga", 0.0014, 0.8346, 0.5477], ["Ga", 0.0009, 0.3335, 0.5473], ["N", 0.0, 0.5, 0.5339], ["N", 0.1667, 0.8333, 0.5339], ["N", 0.0, 0.0, 0.5339], ["N", 0.1667, 0.3333, 0.5339], ["N", 0.3333, 0.6667, 0.5339], ["N", 0.3333, 0.1667, 0.5339], ["N", 0.5, 0.5, 0.5339], ["N", 0.6667, 0.8333, 0.5339], ["N", 0.5, 0.0, 0.5339], ["N", 0.6667, 0.3333, 0.5339], ["N", 0.8333, 0.6667, 0.5339], ["N", 0.8333, 0.1667, 0.5339], ["Ga", 0.0, 0.5, 0.4918], ["Ga", 0.1667, 0.8333, 0.4918], ["Ga", 0.0, 0.0, 0.4918], ["Ga", 0.1667, 0.3333, 0.4918], ["Ga", 0.3333, 0.6667, 0.4918], ["Ga", 0.3333, 0.1667, 0.4918], ["Ga", 0.5, 0.5, 0.4918], ["Ga", 0.6667, 0.8333, 0.4918], ["Ga", 0.5, 0.0, 0.4918], ["Ga", 0.6667, 0.3333, 0.4918], ["Ga", 0.8333, 0.6667, 0.4918], ["Ga", 0.8333, 0.1667, 0.4918], ["N", 0.1667, 0.6667, 0.478], ["N", 0.3333, 1.0, 0.478], ["N", 0.1667, 0.1667, 0.478], ["N", 0.3333, 0.5, 0.478], ["N", 0.5, 0.8333, 0.478], ["N", 0.5, 0.3333, 0.478], ["N", 0.6667, 0.6667, 0.478], ["N", 0.8333, 1.0, 0.478], ["N", 0.6667, 0.1667, 0.478], ["N", 0.8333, 0.5, 0.478], ["N", 0.0, 0.8333, 0.478], ["N", 1.0, 0.3333, 0.478], ["Ga", 0.1667, 0.6667, 0.4359], ["Ga", 0.3333, 1.0, 0.4359], ["Ga", 0.1667, 0.1667, 0.4359], ["Ga", 0.3333, 0.5, 0.4359], ["Ga", 0.5, 0.8333, 0.4359], ["Ga", 0.5, 0.3333, 0.4359], ["Ga", 0.6667, 0.6667, 0.4359], ["Ga", 0.8333, 1.0, 0.4359], ["Ga", 0.6667, 0.1667, 0.4359], ["Ga", 0.8333, 0.5, 0.4359], ["Ga", 0.0, 0.8333, 0.4359], ["Ga", 1.0, 0.3333, 0.4359], ["N", 0.0, 0.5, 0.4222], ["N", 0.1667, 0.8333, 0.4222], ["N", 0.0, 0.0, 0.4222], ["N", 0.1667, 0.3333, 0.4222], ["N", 0.3333, 0.6667, 0.4222], ["N", 0.3333, 0.1667, 0.4222], ["N", 0.5, 0.5, 0.4222], ["N", 0.6667, 0.8333, 0.4222], ["N", 0.5, 0.0, 0.4222], ["N", 0.6667, 0.3333, 0.4222], ["N", 0.8333, 0.6667, 0.4222], ["N", 0.8333, 0.1667, 0.4222], ["Ga", 0.0, 0.5, 0.3801], ["Ga", 0.1667, 0.8333, 0.3801], ["Ga", 0.0, 0.0, 0.3801], ["Ga", 0.1667, 0.3333, 0.3801], ["Ga", 0.3333, 0.6667, 0.3801], ["Ga", 0.3333, 0.1667, 0.3801], ["Ga", 0.5, 0.5, 0.3801], ["Ga", 0.6667, 0.8333, 0.3801], ["Ga", 0.5, 0.0, 0.3801], ["Ga", 0.6667, 0.3333, 0.3801], ["Ga", 0.8333, 0.6667, 0.3801], ["Ga", 0.8333, 0.1667, 0.3801], ["N", 0.1667, 0.6667, 0.3663], ["N", 0.3333, 1.0, 0.3663], ["N", 0.1667, 0.1667, 0.3663], ["N", 0.3333, 0.5, 0.3663], ["N", 0.5, 0.8333, 0.3663], ["N", 0.5, 0.3333, 0.3663], ["N", 0.6667, 0.6667, 0.3663], ["N", 0.8333, 1.0, 0.3663], ["N", 0.6667, 0.1667, 0.3663], ["N", 0.8333, 0.5, 0.3663], ["N", 0.0, 0.8333, 0.3663], ["N", 1.0, 0.3333, 0.3663], ["H", 0.3333, 1.0, 0.3444], ["H", 0.1667, 0.1667, 0.3444], ["H", 0.3333, 0.5, 0.3444], ["H", 0.5, 0.8333, 0.3444], ["H", 0.6667, 0.6667, 0.3444], ["H", 0.6667, 0.1667, 0.3444], ["H", 0.8333, 0.5, 0.3444], ["H", 0.0, 0.8333, 0.3444], ["H", 1.0, 0.3333, 0.3444], ["Ga", 0.9959, 0.4939, 0.0004], ["Ga", 0.1668, 0.8305, 0.9988], ["Ga", 0.0013, 0.0004, 0.0072], ["Ga", 0.1758, 0.3389, 0.9981], ["Ga", 0.3331, 0.6673, 0.9982], ["Ga", 0.3335, 0.1654, 0.9976], ["Ga", 0.5034, 0.5019, 0.9995], ["Ga", 0.6634, 0.8276, 0.0012], ["Ga", 0.4975, 0.9966, 0.9999], ["Ga", 0.6666, 0.3331, 1.0], ["Ga", 0.8356, 0.662, 0.0031], ["Ga", 0.8307, 0.164, 0.0011], ["N", 0.1631, 0.6623, 0.0131], ["N", 0.3316, 0.9995, 0.0129], ["N", 0.1684, 0.168, 0.0135], ["N", 0.3388, 0.5054, 0.0134], ["N", 0.498, 0.8309, 0.0144], ["N", 0.4981, 0.3314, 0.013], ["N", 0.6704, 0.6675, 0.0151], ["N", 0.8323, 0.9977, 0.014], ["N", 0.6638, 0.1647, 0.014], ["N", 0.8325, 0.4926, 0.0161], ["N", 0.0036, 0.8345, 0.0142], ["N", 0.0038, 0.3276, 0.0135], ["Ga", 0.1664, 0.6658, 0.0552], ["Ga", 0.3333, 0.0004, 0.0551], ["Ga", 0.1694, 0.1694, 0.056], ["Ga", 0.3346, 0.5016, 0.0553], ["Ga", 0.4987, 0.8326, 0.0558], ["Ga", 0.5, 0.3332, 0.0551], ["Ga", 0.6665, 0.6664, 0.0563], ["Ga", 0.8317, 0.9997, 0.0567], ["Ga", 0.6656, 0.1667, 0.0558], ["Ga", 0.8332, 0.4979, 0.0568], ["Ga", 0.0011, 0.8321, 0.0567], ["Ga", 0.0013, 0.3328, 0.0555], ["N", 0.0, 0.5, 0.0696], ["N", 0.1667, 0.8333, 0.0696], ["N", 0.0, 0.0, 0.0696], ["N", 0.1667, 0.3333, 0.0696], ["N", 0.3333, 0.6667, 0.0696], ["N", 0.3333, 0.1667, 0.0696], ["N", 0.5, 0.5, 0.0696], ["N", 0.6667, 0.8333, 0.0696], ["N", 0.5, 0.0, 0.0696], ["N", 0.6667, 0.3333, 0.0696], ["N", 0.8333, 0.6667, 0.0696], ["N", 0.8333, 0.1667, 0.0696], ["Ga", 0.0, 0.5, 0.1117], ["Ga", 0.1667, 0.8333, 0.1117], ["Ga", 0.0, 0.0, 0.1117], ["Ga", 0.1667, 0.3333, 0.1117], ["Ga", 0.3333, 0.6667, 0.1117], ["Ga", 0.3333, 0.1667, 0.1117], ["Ga", 0.5, 0.5, 0.1117], ["Ga", 0.6667, 0.8333, 0.1117], ["Ga", 0.5, 0.0, 0.1117], ["Ga", 0.6667, 0.3333, 0.1117], ["Ga", 0.8333, 0.6667, 0.1117], ["Ga", 0.8333, 0.1667, 0.1117], ["N", 0.1667, 0.6667, 0.1255], ["N", 0.3333, 1.0, 0.1255], ["N", 0.1667, 0.1667, 0.1255], ["N", 0.3333, 0.5, 0.1255], ["N", 0.5, 0.8333, 0.1255], ["N", 0.5, 0.3333, 0.1255], ["N", 0.6667, 0.6667, 0.1255], ["N", 0.8333, 1.0, 0.1255], ["N", 0.6667, 0.1667, 0.1255], ["N", 0.8333, 0.5, 0.1255], ["N", 0.0, 0.8333, 0.1255], ["N", 1.0, 0.3333, 0.1255], ["Ga", 0.1667, 0.6667, 0.1676], ["Ga", 0.3333, 1.0, 0.1676], ["Ga", 0.1667, 0.1667, 0.1676], ["Ga", 0.3333, 0.5, 0.1676], ["Ga", 0.5, 0.8333, 0.1676], ["Ga", 0.5, 0.3333, 0.1676], ["Ga", 0.6667, 0.6667, 0.1676], ["Ga", 0.8333, 1.0, 0.1676], ["Ga", 0.6667, 0.1667, 0.1676], ["Ga", 0.8333, 0.5, 0.1676], ["Ga", 0.0, 0.8333, 0.1676], ["Ga", 1.0, 0.3333, 0.1676], ["N", 0.0, 0.5, 0.1814], ["N", 0.1667, 0.8333, 0.1814], ["N", 0.0, 0.0, 0.1814], ["N", 0.1667, 0.3333, 0.1814], ["N", 0.3333, 0.6667, 0.1814], ["N", 0.3333, 0.1667, 0.1814], ["N", 0.5, 0.5, 0.1814], ["N", 0.6667, 0.8333, 0.1814], ["N", 0.5, 0.0, 0.1814], ["N", 0.6667, 0.3333, 0.1814], ["N", 0.8333, 0.6667, 0.1814], ["N", 0.8333, 0.1667, 0.1814], ["Ga", 0.0, 0.5, 0.2235], ["Ga", 0.1667, 0.8333, 0.2235], ["Ga", 0.0, 0.0, 0.2235], ["Ga", 0.1667, 0.3333, 0.2235], ["Ga", 0.3333, 0.6667, 0.2235], ["Ga", 0.3333, 0.1667, 0.2235], ["Ga", 0.5, 0.5, 0.2235], ["Ga", 0.6667, 0.8333, 0.2235], ["Ga", 0.5, 0.0, 0.2235], ["Ga", 0.6667, 0.3333, 0.2235], ["Ga", 0.8333, 0.6667, 0.2235], ["Ga", 0.8333, 0.1667, 0.2235], ["N", 0.1667, 0.6667, 0.2372], ["N", 0.3333, 1.0, 0.2372], ["N", 0.1667, 0.1667, 0.2372], ["N", 0.3333, 0.5, 0.2372], ["N", 0.5, 0.8333, 0.2372], ["N", 0.5, 0.3333, 0.2372], ["N", 0.6667, 0.6667, 0.2372], ["N", 0.8333, 1.0, 0.2372], ["N", 0.6667, 0.1667, 0.2372], ["N", 0.8333, 0.5, 0.2372], ["N", 0.0, 0.8333, 0.2372], ["N", 1.0, 0.3333, 0.2372], ["H", 0.3333, 1.0, 0.2592], ["H", 0.1667, 0.1667, 0.2592], ["H", 0.3333, 0.5, 0.2592], ["H", 0.5, 0.8333, 0.2592], ["H", 0.6667, 0.6667, 0.2592], ["H", 0.6667, 0.1667, 0.2592], ["H", 0.8333, 0.5, 0.2592], ["H", 0.0, 0.8333, 0.2592], ["H", 1.0, 0.3333, 0.2592], ["O", 0.2816, 0.1858, 0.7463], ["O", 0.6137, 0.9459, 0.7329], ["Ta", 0.36, 0.9922, 0.6695], ["O", 0.7822, 0.431, 0.8611], ["Ta", 0.6288, 0.9558, 0.938], ["O", 0.973, 0.9044, 0.6992], ["O", 0.8446, 0.4699, 0.9169], ["Si", 0.5984, 0.9906, 0.8228], ["O", 0.8268, 0.1626, 0.6405], ["O", 0.1962, 0.145, 0.8002], ["O", 0.085, 0.1449, 0.933], ["O", 0.2443, 0.9848, 0.7045], ["O", 0.5008, 0.3992, 0.8583], ["O", 0.4069, 0.4554, 0.6991], ["Ta", 0.8361, 0.2957, 0.7922], ["O", 0.7247, 0.6039, 0.8269], ["O", 0.9569, 0.2559, 0.7198], ["O", 0.4308, 0.7009, 0.7507], ["O", 0.3176, 0.6777, 0.959], ["Si", 0.056, 0.3281, 0.7471], ["Ta", 0.1449, 0.0511, 0.7212], ["O", 0.7479, 0.7596, 0.87], ["O", 0.5942, 0.4266, 0.9101], ["O", 0.5031, 0.2909, 0.8055], ["Ta", 0.2389, 0.6024, 0.7631], ["O", 0.7872, 0.4232, 0.8013], ["Si", 0.2524, 0.2489, 0.9409], ["O", 0.6581, 0.8396, 0.962], ["O", 0.4614, 0.7119, 0.691], ["Ta", 0.1256, 0.6334, 0.6663], ["O", 0.9344, 0.2734, 0.9121], ["O", 0.7804, 0.1356, 0.9616], ["O", 0.5096, 0.422, 0.7543], ["O", 0.5468, 0.9024, 0.7932], ["Ta", 0.7559, 0.1358, 0.7167], ["O", 0.9683, 0.425, 0.9631], ["Ta", 0.9683, 0.1154, 0.9014], ["O", 0.0438, 0.9458, 0.7563], ["O", 0.9833, 0.9553, 0.89], ["Ta", 0.572, 0.5222, 0.7199], ["O", 0.7049, 0.6466, 0.6888], ["O", 0.9909, 0.056, 0.6445], ["O", 0.2384, 0.4402, 0.8437], ["Ta", 0.0054, 0.0308, 0.7865], ["O", 0.7828, 0.9946, 0.9114], ["Si", 0.8789, 0.789, 0.8896], ["O", 0.3629, 0.4496, 0.797], ["O", 0.9632, 0.7152, 0.8752], ["Ta", 0.354, 0.5417, 0.669], ["O", 0.3154, 0.1668, 0.9586], ["O", 0.985, 0.6403, 0.6899], ["O", 0.4725, 0.9939, 0.6401], ["Ta", 0.7136, 0.5388, 0.9409], ["O", 0.4772, 0.5413, 0.6418], ["O", 0.9794, 0.3065, 0.8178], ["O", 0.468, 0.1916, 0.6746], ["Ta", 0.3692, 0.2942, 0.7822], ["O", 0.1764, 0.8254, 0.9594], ["O", 0.7266, 0.246, 0.6914], ["Si", 0.1545, 0.1706, 0.6566], ["O", 0.5701, 0.5312, 0.9624], ["O", 0.7164, 0.8799, 0.642], ["Ta", 0.8275, 0.3055, 0.9391], ["O", 0.0235, 0.4386, 0.7661], ["O", 0.6399, 0.1298, 0.9139], ["O", 0.2796, 0.6251, 0.8028], ["O", 0.1541, 0.1769, 0.691], ["O", 0.2499, 0.108, 0.6426], ["Ta", 0.4807, 0.0285, 0.889], ["O", 0.4595, 0.1828, 0.8829], ["Ta", 0.2708, 0.7787, 0.9331], ["O", 0.4889, 0.97, 0.9608], ["O", 0.8029, 0.0343, 0.6892], ["O", 0.9024, 0.9053, 0.8161], ["O", 0.7612, 0.2129, 0.7555], ["O", 0.032, 0.2143, 0.8657], ["O", 0.6902, 0.1556, 0.8143], ["O", 0.4959, 0.6616, 0.8371], ["Si", 0.3537, 0.55, 0.8219], ["O", 0.4943, 0.9814, 0.8496], ["Si", 0.8243, 0.0304, 0.655], ["O", 0.1835, 0.8272, 0.6446], ["Si", 0.6307, 0.3092, 0.6778], ["O", 0.6497, 0.72, 0.7928], ["O", 0.6878, 0.3487, 0.9599], ["Ta", 0.6399, 0.8291, 0.7644], ["O", 0.8206, 0.981, 0.7683], ["O", 0.2956, 0.6418, 0.6409], ["O", 0.866, 0.6344, 0.9665], ["O", 0.6561, 0.7045, 0.7376], ["Si", 0.0705, 0.3532, 0.8472], ["Ta", 0.7036, 0.7776, 0.8321], ["O", 0.0037, 0.5181, 0.6388], ["O", 0.6423, 0.4088, 0.7046], ["Ta", 0.8878, 0.7351, 0.6798], ["Ta", 0.9591, 0.5489, 0.8847], ["O", 0.1277, 0.6438, 0.9094], ["O", 0.4952, 0.0014, 0.699], ["O", 0.7027, 0.9475, 0.8386], ["O", 0.2473, 0.3642, 0.9615], ["O", 0.1748, 0.5133, 0.6853], ["O", 0.3239, 0.2986, 0.9086], ["O", 0.0456, 0.2106, 0.7685], ["O", 0.2017, 0.3274, 0.6438], ["O", 0.8807, 0.7337, 0.6404], ["Ta", 0.6545, 0.4239, 0.8336], ["Ta", 0.4201, 0.8187, 0.7162], ["O", 0.2399, 0.7429, 0.7408], ["O", 0.3052, 0.9324, 0.9054], ["O", 0.6856, 0.3762, 0.6463], ["O", 0.8071, 0.7092, 0.9189], ["O", 0.0394, 0.4675, 0.8623], ["Si", 0.4638, 0.3298, 0.8905], ["O", 0.2196, 0.4459, 0.7413], ["O", 0.4776, 0.8547, 0.9113], ["O", 0.2861, 0.796, 0.6866]]}, "structure_after_r2scan": {"lattice_angstrom": [[9.567, 5.524, 0.0], [-9.567, 5.524, 0.0], [0.0, 0.0, 46.488]], "sites_fractional": [["Ga", 0.9981, 0.5054, 0.6008], ["Ga", 0.1682, 0.8381, 0.605], ["Ga", 0.9965, 0.0048, 0.6023], ["Ga", 0.1689, 0.3401, 0.6034], ["Ga", 0.3305, 0.6711, 0.6024], ["Ga", 0.3247, 0.1647, 0.6045], ["Ga", 0.498, 0.5073, 0.6038], ["Ga", 0.6698, 0.8392, 0.604], ["Ga", 0.5, 0.0053, 0.6029], ["Ga", 0.6655, 0.3411, 0.6067], ["Ga", 0.8375, 0.6762, 0.6035], ["Ga", 0.8319, 0.173, 0.6018], ["N", 0.1663, 0.6739, 0.5886], ["N", 0.3316, 0.0043, 0.5898], ["N", 0.1636, 0.1714, 0.5897], ["N", 0.3311, 0.5043, 0.5888], ["N", 0.5014, 0.8374, 0.5904], ["N", 0.4942, 0.335, 0.5922], ["N", 0.6679, 0.6712, 0.5903], ["N", 0.8336, 0.0053, 0.5883], ["N", 0.665, 0.1756, 0.5901], ["N", 0.8288, 0.5049, 0.5899], ["N", 0.0056, 0.8432, 0.5896], ["N", 0.0022, 0.3387, 0.5897], ["Ga", 0.1671, 0.6684, 0.5473], ["Ga", 0.3324, 0.0002, 0.548], ["Ga", 0.1665, 0.1673, 0.5477], ["Ga", 0.3329, 0.5003, 0.5474], ["Ga", 0.5006, 0.8339, 0.5481], ["Ga", 0.4993, 0.3332, 0.549], ["Ga", 0.667, 0.6674, 0.5481], ["Ga", 0.8334, 0.0003, 0.5471], ["Ga", 0.6661, 0.1684, 0.5481], ["Ga", 0.8316, 0.5003, 0.5479], ["Ga", 0.0016, 0.8347, 0.5478], ["Ga", 0.001, 0.3339, 0.5476], ["N", 0.0, 0.5, 0.5339], ["N", 0.1667, 0.8333, 0.5339], ["N", 0.0, 0.0, 0.5339], ["N", 0.1667, 0.3333, 0.5339], ["N", 0.3333, 0.6667, 0.5339], ["N", 0.3333, 0.1667, 0.5339], ["N", 0.5, 0.5, 0.5339], ["N", 0.6667, 0.8333, 0.5339], ["N", 0.5, 0.0, 0.5339], ["N", 0.6667, 0.3333, 0.5339], ["N", 0.8333, 0.6667, 0.5339], ["N", 0.8333, 0.1667, 0.5339], ["Ga", 0.0, 0.5, 0.4918], ["Ga", 0.1667, 0.8333, 0.4918], ["Ga", 0.0, 0.0, 0.4918], ["Ga", 0.1667, 0.3333, 0.4918], ["Ga", 0.3333, 0.6667, 0.4918], ["Ga", 0.3333, 0.1667, 0.4918], ["Ga", 0.5, 0.5, 0.4918], ["Ga", 0.6667, 0.8333, 0.4918], ["Ga", 0.5, 0.0, 0.4918], ["Ga", 0.6667, 0.3333, 0.4918], ["Ga", 0.8333, 0.6667, 0.4918], ["Ga", 0.8333, 0.1667, 0.4918], ["N", 0.1667, 0.6667, 0.478], ["N", 0.3333, 1.0, 0.478], ["N", 0.1667, 0.1667, 0.478], ["N", 0.3333, 0.5, 0.478], ["N", 0.5, 0.8333, 0.478], ["N", 0.5, 0.3333, 0.478], ["N", 0.6667, 0.6667, 0.478], ["N", 0.8333, 1.0, 0.478], ["N", 0.6667, 0.1667, 0.478], ["N", 0.8333, 0.5, 0.478], ["N", 0.0, 0.8333, 0.478], ["N", 1.0, 0.3333, 0.478], ["Ga", 0.1667, 0.6667, 0.4359], ["Ga", 0.3333, 1.0, 0.4359], ["Ga", 0.1667, 0.1667, 0.4359], ["Ga", 0.3333, 0.5, 0.4359], ["Ga", 0.5, 0.8333, 0.4359], ["Ga", 0.5, 0.3333, 0.4359], ["Ga", 0.6667, 0.6667, 0.4359], ["Ga", 0.8333, 1.0, 0.4359], ["Ga", 0.6667, 0.1667, 0.4359], ["Ga", 0.8333, 0.5, 0.4359], ["Ga", 0.0, 0.8333, 0.4359], ["Ga", 1.0, 0.3333, 0.4359], ["N", 0.0, 0.5, 0.4222], ["N", 0.1667, 0.8333, 0.4222], ["N", 0.0, 0.0, 0.4222], ["N", 0.1667, 0.3333, 0.4222], ["N", 0.3333, 0.6667, 0.4222], ["N", 0.3333, 0.1667, 0.4222], ["N", 0.5, 0.5, 0.4222], ["N", 0.6667, 0.8333, 0.4222], ["N", 0.5, 0.0, 0.4222], ["N", 0.6667, 0.3333, 0.4222], ["N", 0.8333, 0.6667, 0.4222], ["N", 0.8333, 0.1667, 0.4222], ["Ga", 0.0, 0.5, 0.3801], ["Ga", 0.1667, 0.8333, 0.3801], ["Ga", 0.0, 0.0, 0.3801], ["Ga", 0.1667, 0.3333, 0.3801], ["Ga", 0.3333, 0.6667, 0.3801], ["Ga", 0.3333, 0.1667, 0.3801], ["Ga", 0.5, 0.5, 0.3801], ["Ga", 0.6667, 0.8333, 0.3801], ["Ga", 0.5, 0.0, 0.3801], ["Ga", 0.6667, 0.3333, 0.3801], ["Ga", 0.8333, 0.6667, 0.3801], ["Ga", 0.8333, 0.1667, 0.3801], ["N", 0.1667, 0.6667, 0.3663], ["N", 0.3333, 1.0, 0.3663], ["N", 0.1667, 0.1667, 0.3663], ["N", 0.3333, 0.5, 0.3663], ["N", 0.5, 0.8333, 0.3663], ["N", 0.5, 0.3333, 0.3663], ["N", 0.6667, 0.6667, 0.3663], ["N", 0.8333, 1.0, 0.3663], ["N", 0.6667, 0.1667, 0.3663], ["N", 0.8333, 0.5, 0.3663], ["N", 0.0, 0.8333, 0.3663], ["N", 1.0, 0.3333, 0.3663], ["H", 0.3333, 1.0, 0.3444], ["H", 0.1667, 0.1667, 0.3444], ["H", 0.3333, 0.5, 0.3444], ["H", 0.5, 0.8333, 0.3444], ["H", 0.6667, 0.6667, 0.3444], ["H", 0.6667, 0.1667, 0.3444], ["H", 0.8333, 0.5, 0.3444], ["H", 0.0, 0.8333, 0.3444], ["H", 1.0, 0.3333, 0.3444], ["Ga", 0.9953, 0.4889, 0.9998], ["Ga", 0.1671, 0.8254, 0.9976], ["Ga", 0.0015, 0.9968, 0.0068], ["Ga", 0.1751, 0.3338, 0.9976], ["Ga", 0.3331, 0.6627, 0.9979], ["Ga", 0.3341, 0.1619, 0.9976], ["Ga", 0.5051, 0.498, 0.999], ["Ga", 0.6633, 0.8238, 0.0017], ["Ga", 0.4985, 0.9929, 0.0002], ["Ga", 0.6674, 0.3285, 0.9997], ["Ga", 0.8355, 0.6574, 0.0025], ["Ga", 0.8305, 0.1595, 0.0013], ["N", 0.163, 0.658, 0.0127], ["N", 0.3309, 0.9947, 0.0125], ["N", 0.1689, 0.1645, 0.0134], ["N", 0.339, 0.5003, 0.0128], ["N", 0.4975, 0.8263, 0.0145], ["N", 0.4993, 0.3276, 0.0129], ["N", 0.6708, 0.663, 0.0149], ["N", 0.8324, 0.9938, 0.0142], ["N", 0.6646, 0.1613, 0.0141], ["N", 0.8328, 0.4883, 0.0159], ["N", 0.0041, 0.8305, 0.0135], ["N", 0.0037, 0.3236, 0.0134], ["Ga", 0.1663, 0.6653, 0.0549], ["Ga", 0.3329, 0.9996, 0.0548], ["Ga", 0.1692, 0.1691, 0.0559], ["Ga", 0.3347, 0.5011, 0.0549], ["Ga", 0.4985, 0.832, 0.0558], ["Ga", 0.5002, 0.3328, 0.055], ["Ga", 0.6665, 0.6657, 0.0562], ["Ga", 0.8319, 0.9995, 0.0568], ["Ga", 0.6657, 0.1665, 0.0558], ["Ga", 0.8332, 0.4973, 0.0566], ["Ga", 0.0012, 0.8315, 0.0563], ["Ga", 0.0013, 0.3325, 0.0553], ["N", 0.0, 0.5, 0.0696], ["N", 0.1667, 0.8333, 0.0696], ["N", 0.0, 0.0, 0.0696], ["N", 0.1667, 0.3333, 0.0696], ["N", 0.3333, 0.6667, 0.0696], ["N", 0.3333, 0.1667, 0.0696], ["N", 0.5, 0.5, 0.0696], ["N", 0.6667, 0.8333, 0.0696], ["N", 0.5, 0.0, 0.0696], ["N", 0.6667, 0.3333, 0.0696], ["N", 0.8333, 0.6667, 0.0696], ["N", 0.8333, 0.1667, 0.0696], ["Ga", 0.0, 0.5, 0.1117], ["Ga", 0.1667, 0.8333, 0.1117], ["Ga", 0.0, 0.0, 0.1117], ["Ga", 0.1667, 0.3333, 0.1117], ["Ga", 0.3333, 0.6667, 0.1117], ["Ga", 0.3333, 0.1667, 0.1117], ["Ga", 0.5, 0.5, 0.1117], ["Ga", 0.6667, 0.8333, 0.1117], ["Ga", 0.5, 0.0, 0.1117], ["Ga", 0.6667, 0.3333, 0.1117], ["Ga", 0.8333, 0.6667, 0.1117], ["Ga", 0.8333, 0.1667, 0.1117], ["N", 0.1667, 0.6667, 0.1255], ["N", 0.3333, 1.0, 0.1255], ["N", 0.1667, 0.1667, 0.1255], ["N", 0.3333, 0.5, 0.1255], ["N", 0.5, 0.8333, 0.1255], ["N", 0.5, 0.3333, 0.1255], ["N", 0.6667, 0.6667, 0.1255], ["N", 0.8333, 1.0, 0.1255], ["N", 0.6667, 0.1667, 0.1255], ["N", 0.8333, 0.5, 0.1255], ["N", 0.0, 0.8333, 0.1255], ["N", 1.0, 0.3333, 0.1255], ["Ga", 0.1667, 0.6667, 0.1676], ["Ga", 0.3333, 1.0, 0.1676], ["Ga", 0.1667, 0.1667, 0.1676], ["Ga", 0.3333, 0.5, 0.1676], ["Ga", 0.5, 0.8333, 0.1676], ["Ga", 0.5, 0.3333, 0.1676], ["Ga", 0.6667, 0.6667, 0.1676], ["Ga", 0.8333, 1.0, 0.1676], ["Ga", 0.6667, 0.1667, 0.1676], ["Ga", 0.8333, 0.5, 0.1676], ["Ga", 0.0, 0.8333, 0.1676], ["Ga", 1.0, 0.3333, 0.1676], ["N", 0.0, 0.5, 0.1814], ["N", 0.1667, 0.8333, 0.1814], ["N", 0.0, 0.0, 0.1814], ["N", 0.1667, 0.3333, 0.1814], ["N", 0.3333, 0.6667, 0.1814], ["N", 0.3333, 0.1667, 0.1814], ["N", 0.5, 0.5, 0.1814], ["N", 0.6667, 0.8333, 0.1814], ["N", 0.5, 0.0, 0.1814], ["N", 0.6667, 0.3333, 0.1814], ["N", 0.8333, 0.6667, 0.1814], ["N", 0.8333, 0.1667, 0.1814], ["Ga", 0.0, 0.5, 0.2235], ["Ga", 0.1667, 0.8333, 0.2235], ["Ga", 0.0, 0.0, 0.2235], ["Ga", 0.1667, 0.3333, 0.2235], ["Ga", 0.3333, 0.6667, 0.2235], ["Ga", 0.3333, 0.1667, 0.2235], ["Ga", 0.5, 0.5, 0.2235], ["Ga", 0.6667, 0.8333, 0.2235], ["Ga", 0.5, 0.0, 0.2235], ["Ga", 0.6667, 0.3333, 0.2235], ["Ga", 0.8333, 0.6667, 0.2235], ["Ga", 0.8333, 0.1667, 0.2235], ["N", 0.1667, 0.6667, 0.2372], ["N", 0.3333, 1.0, 0.2372], ["N", 0.1667, 0.1667, 0.2372], ["N", 0.3333, 0.5, 0.2372], ["N", 0.5, 0.8333, 0.2372], ["N", 0.5, 0.3333, 0.2372], ["N", 0.6667, 0.6667, 0.2372], ["N", 0.8333, 1.0, 0.2372], ["N", 0.6667, 0.1667, 0.2372], ["N", 0.8333, 0.5, 0.2372], ["N", 0.0, 0.8333, 0.2372], ["N", 1.0, 0.3333, 0.2372], ["H", 0.3333, 1.0, 0.2592], ["H", 0.1667, 0.1667, 0.2592], ["H", 0.3333, 0.5, 0.2592], ["H", 0.5, 0.8333, 0.2592], ["H", 0.6667, 0.6667, 0.2592], ["H", 0.6667, 0.1667, 0.2592], ["H", 0.8333, 0.5, 0.2592], ["H", 0.0, 0.8333, 0.2592], ["H", 1.0, 0.3333, 0.2592], ["O", 0.2919, 0.1547, 0.7476], ["O", 0.6088, 0.9309, 0.7332], ["Ta", 0.3591, 0.9973, 0.6716], ["O", 0.7709, 0.4047, 0.8605], ["Ta", 0.6268, 0.9432, 0.9385], ["O", 0.9597, 0.9057, 0.7018], ["O", 0.8415, 0.4473, 0.915], ["Si", 0.5913, 0.9659, 0.8238], ["O", 0.8259, 0.1614, 0.6405], ["O", 0.1805, 0.1571, 0.799], ["O", 0.084, 0.1227, 0.9324], ["O", 0.2255, 0.9839, 0.7023], ["O", 0.4945, 0.371, 0.8571], ["O", 0.4093, 0.4553, 0.6979], ["Ta", 0.8274, 0.2614, 0.7897], ["O", 0.7149, 0.5748, 0.8245], ["O", 0.9322, 0.2607, 0.716], ["O", 0.4334, 0.6846, 0.751], ["O", 0.3182, 0.6658, 0.9585], ["Si", 0.0484, 0.3054, 0.7405], ["Ta", 0.1296, 0.0493, 0.7232], ["O", 0.7485, 0.7306, 0.8681], ["O", 0.5905, 0.4137, 0.9094], ["O", 0.4924, 0.2724, 0.8032], ["Ta", 0.2438, 0.5769, 0.7626], ["O", 0.7863, 0.3924, 0.8012], ["Si", 0.249, 0.2373, 0.9402], ["O", 0.658, 0.8288, 0.9626], ["O", 0.4589, 0.7079, 0.6912], ["Ta", 0.1258, 0.6415, 0.6666], ["O", 0.9375, 0.2543, 0.9123], ["O", 0.7822, 0.1246, 0.9619], ["O", 0.5003, 0.4169, 0.7522], ["O", 0.5352, 0.8747, 0.7944], ["Ta", 0.7324, 0.1263, 0.7139], ["O", 0.9685, 0.4157, 0.9626], ["Ta", 0.965, 0.0886, 0.901], ["O", 0.0358, 0.9301, 0.7591], ["O", 0.9812, 0.9296, 0.8891], ["Ta", 0.5746, 0.5258, 0.7191], ["O", 0.7019, 0.6492, 0.6868], ["O", 0.9898, 0.0571, 0.6456], ["O", 0.2267, 0.4049, 0.8406], ["Ta", 0.9948, 0.0211, 0.7874], ["O", 0.7806, 0.9746, 0.9118], ["Si", 0.8802, 0.7624, 0.8878], ["O", 0.3484, 0.4423, 0.7912], ["O", 0.9627, 0.6864, 0.8731], ["Ta", 0.3482, 0.5366, 0.6683], ["O", 0.3188, 0.1634, 0.9585], ["O", 0.9847, 0.6491, 0.6899], ["O", 0.4731, 0.0072, 0.6414], ["Ta", 0.7118, 0.5202, 0.9405], ["O", 0.4734, 0.5402, 0.6413], ["O", 0.9705, 0.2446, 0.8137], ["O", 0.4617, 0.1953, 0.6777], ["Ta", 0.3636, 0.2817, 0.7795], ["O", 0.172, 0.8058, 0.9582], ["O", 0.7164, 0.2424, 0.6878], ["Si", 0.153, 0.1726, 0.6578], ["O", 0.5705, 0.5188, 0.962], ["O", 0.7155, 0.8785, 0.6419], ["Ta", 0.8322, 0.2915, 0.9384], ["O", 0.0154, 0.3892, 0.7667], ["O", 0.6398, 0.1126, 0.9134], ["O", 0.2634, 0.605, 0.8033], ["O", 0.1498, 0.1793, 0.6922], ["O", 0.2502, 0.114, 0.6432], ["Ta", 0.4751, 0.0086, 0.8895], ["O", 0.4522, 0.1624, 0.8854], ["Ta", 0.2585, 0.7515, 0.9314], ["O", 0.4959, 0.9667, 0.9615], ["O", 0.7896, 0.0256, 0.6889], ["O", 0.8984, 0.8871, 0.8159], ["O", 0.7365, 0.1923, 0.7537], ["O", 0.0217, 0.1832, 0.8649], ["O", 0.6846, 0.1283, 0.8143], ["O", 0.4866, 0.6299, 0.8348], ["Si", 0.3395, 0.5259, 0.8198], ["O", 0.4888, 0.9631, 0.8502], ["Si", 0.8223, 0.0289, 0.6551], ["O", 0.186, 0.8317, 0.6452], ["Si", 0.6251, 0.3133, 0.6772], ["O", 0.657, 0.7082, 0.791], ["O", 0.6891, 0.337, 0.9595], ["Ta", 0.6425, 0.8251, 0.7649], ["O", 0.8122, 0.9944, 0.7745], ["O", 0.2972, 0.6473, 0.6414], ["O", 0.8635, 0.6232, 0.9662], ["O", 0.6671, 0.7081, 0.7371], ["Si", 0.0581, 0.3127, 0.8435], ["Ta", 0.6945, 0.7501, 0.8311], ["O", 0.003, 0.5261, 0.6392], ["O", 0.6505, 0.4172, 0.7043], ["Ta", 0.8862, 0.7425, 0.6797], ["Ta", 0.9525, 0.5161, 0.8819], ["O", 0.121, 0.6112, 0.9075], ["O", 0.4975, 0.0026, 0.7015], ["O", 0.689, 0.9157, 0.8399], ["O", 0.2352, 0.3496, 0.9603], ["O", 0.1728, 0.5173, 0.6847], ["O", 0.3209, 0.2881, 0.908], ["O", 0.0516, 0.1664, 0.7501], ["O", 0.1991, 0.3297, 0.6447], ["O", 0.8872, 0.7448, 0.6402], ["Ta", 0.6474, 0.3963, 0.8319], ["Ta", 0.4175, 0.8086, 0.7171], ["O", 0.2345, 0.7137, 0.7411], ["O", 0.2952, 0.9048, 0.9043], ["O", 0.6719, 0.3779, 0.6454], ["O", 0.8106, 0.6871, 0.9175], ["O", 0.0198, 0.4264, 0.8572], ["Si", 0.4598, 0.313, 0.8901], ["O", 0.2104, 0.4302, 0.7363], ["O", 0.4736, 0.8387, 0.9122], ["O", 0.2884, 0.8017, 0.6881]]}, "definitions": "The barrier for holes is the channel's valence edge less the insulator's, and that for electrons is the insulator's conduction edge less the channel's. By our own rule, the glass's valence edge passes over one filled level for every 20 anions, which in oxides usually puts it 0.2 to 0.7 eV under the highest, and with nitrogen can put it further. Its conduction edge passes over up to as many empty levels that are spread over fewer than ten atoms.", "run_times": ["r²SCAN and HSE06 on the channel's crystal (4 atoms): 11 s on 16 vCPUs (Intel Xeon).", "melt, quench and vibrations of the glass with PET-MAD, 6 runs (104 atoms): 1,249 to 1,874 s each on 4 vCPUs (AMD EPYC, Intel Xeon).", "r²SCAN relaxation of the glass in the DFT code, 6 runs (104 atoms): 142 to 403 s each on 16 vCPUs (AMD EPYC, Intel Xeon).", "levels of the glass in the DFT code, once with HSE06 and twice with dielectric-dependent PBE0, 6 runs (104 atoms): 232 to 567 s each on 16 vCPUs (AMD EPYC, Intel Xeon).", "melt and quench of the insulator on the channel with PET-MAD, 10 runs (284 atoms): 684 to 1,584 s each on 16 vCPUs (AMD EPYC, Intel Xeon).", "r²SCAN relaxation of the stack in the DFT code, 10 runs (374 atoms): 424 to 780 s each on 16 vCPUs (AMD EPYC)."]}